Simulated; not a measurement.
{"formula": "CaLaMnNbO6", "space_group": "Pc", "property": "electric field gradients and quadrupole couplings", "method": {"name": "r²SCAN+U (U = 1.7 eV on Mn)", "program": "dft", "known_error": "In our tests on 74 crystals, none a known magnet or with a U, 83 quadrupole couplings lay typically 10% from the measured ones, but small ones can be far off, and in four salts with nearly degenerate d orbitals Fe's Mössbauer splittings were mostly 1.6 to 3 times too large."}, "notes": ["The gradients are for atoms at rest. Vzz is the tensor's principal value of largest size. A coupling is the size of eQVzz/h, for the isotope's tabulated quadrupole moment Q (Stone, IAEA, INDC(NDS)-0833, 2021). A site's number counts its element's sites in the structure's order.", "The gradients are those of the magnetic state, whose order, uneven filling of the orbitals or slight distortion can give a site a gradient or an asymmetry that the structure's symmetry forbids. Where it makes a site's atoms differ, the largest is given. An NQR line leaves out the hyperfine field of that order, which would split it.", "The remaining notes are on the crystal's structure and ground state.", "In our tests on oxides of divalent Mn or Ni, the gap in r²SCAN with a U was mostly too narrow, by up to 1.8 eV.", "r²SCAN+U can choose the wrong magnetic order, or give one to a crystal that really has none."], "caution": "Some of these results are doubtful; see the notes after them.", "structure": {"cell": {"a": 5.579, "b": 5.761, "c": 9.724, "beta": 124.86}, "sites": [["Ca", "2a", 0, 0.1952, 0], ["La", "2a", 0.4706, 0.2987, 0.4962], ["Mn", "2a", 0.2329, 0.2492, 0.7487], ["Nb", "2a", 0.7317, 0.2468, 0.2466], ["O", "2a", 0.0685, 0.0539, 0.2978], ["O", "2a", 0.3947, 0.4363, 0.1996], ["O", "2a", 0.4872, 0.0363, 0.693], ["O", "2a", 0.5999, 0.2833, 0.0102], ["O", "2a", 0.8762, 0.21, 0.4873], ["O", "2a", 0.9758, 0.4663, 0.8058]], "relaxed_in": "r²SCAN+U (U = 1.7 eV on Mn)", "starting_structure": "a calculated one from the Materials Project"}, "values": {"sites": {"Ca": {"Vzz_1e21_V_per_m2": -2.33, "asymmetry": 0.36, "isotope": "43Ca", "quadrupole_coupling_size_MHz": 2.3, "highest_NQR_line_MHz": 0.485}, "La": {"Vzz_1e21_V_per_m2": -11.8, "asymmetry": 0.17, "isotope": "139La", "quadrupole_coupling_size_MHz": 58.7, "highest_NQR_line_MHz": 12.5}, "Mn": {"Vzz_1e21_V_per_m2": -0.58, "asymmetry": 0.88, "isotope": "55Mn", "quadrupole_coupling_size_MHz": 4.61, "highest_NQR_line_MHz": 1.24}, "Nb": {"Vzz_1e21_V_per_m2": -1.6, "asymmetry": 0.97, "isotope": "93Nb", "quadrupole_coupling_size_MHz": 12.4, "highest_NQR_line_MHz": 1.89}, "O1": {"Vzz_1e21_V_per_m2": -1.38, "asymmetry": 0.61, "isotope": "17O", "quadrupole_coupling_size_MHz": 0.851, "highest_NQR_line_MHz": 0.24}, "O2": {"Vzz_1e21_V_per_m2": -1.93, "asymmetry": 0.57, "isotope": "17O", "quadrupole_coupling_size_MHz": 1.19, "highest_NQR_line_MHz": 0.339}, "O3": {"Vzz_1e21_V_per_m2": -1.28, "asymmetry": 0.72, "isotope": "17O", "quadrupole_coupling_size_MHz": 0.79, "highest_NQR_line_MHz": 0.219}, "O4": {"Vzz_1e21_V_per_m2": -1.21, "asymmetry": 0.8, "isotope": "17O", "quadrupole_coupling_size_MHz": 0.75, "highest_NQR_line_MHz": 0.205}, "O5": {"Vzz_1e21_V_per_m2": 1.49, "asymmetry": 0.55, "isotope": "17O", "quadrupole_coupling_size_MHz": 0.924, "highest_NQR_line_MHz": 0.263}, "O6": {"Vzz_1e21_V_per_m2": -1.96, "asymmetry": 0.24, "isotope": "17O", "quadrupole_coupling_size_MHz": 1.21, "highest_NQR_line_MHz": 0.359}}}, "ground_state": {"method": "r²SCAN+U", "program": "dft", "energy_above_hull_meV_per_atom": 0, "magnetic_order": "antiferromagnetic"}, "notes_on_the_results": {"notes": ["By Löwdin's projections, Nb's d orbitals hold 3.09 electrons, and dxy + dx²−y² − (dxz + dyz)/2 − dz² is −0.02, with z along the axis of Vzz. These counts move charge from anions to cations, so they compare only between sites with like neighbours, and to about 0.03 electron. A positive imbalance makes Vzz more positive, but uneven p orbitals, which aren't counted, often outweigh it.", "Where the asymmetry is near 1, Vzz's sign and axis say little."]}, "run_times": {"this_property": ["r²SCAN+U single point with electric field gradients (40 atoms, 96 k-points, spin-polarised): 3.6 min on 16 vCPUs (AMD EPYC).", "r²SCAN+U single point (40 atoms, 96 k-points, spin-polarised): 4.2 min on 16 vCPUs (AMD EPYC).", "Together these used 2.1 vCPU-hours."]}}